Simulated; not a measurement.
{"formula": "CaZn2As2", "space_group": "P-3m1", "property": "surface energy and band edges", "of": {"face": "(1 0 -1 2)", "termination": "half a plane of Ca, with Zn at 0.18 Å beneath it as cut"}, "method": {"name": "r²SCAN on a slab, with HSE06 for the band edges that are marked so", "program": "dft", "known_error": "In our tests on ten faces, ionisation energies were on average 0.4 eV off in HSE06 and 0.8 in r²SCAN, and up to 1.1 and 1.7 too low (MgO), and seven faces' affinities 0.3 and 0.4 eV off on average, and up to 0.9 and 1.2; the surface energy is untested."}, "notes": ["The cut leaves half of one plane on each side, and a face that ends in a whole plane can have very different values.", "The slab is bare and stoichiometric. A learned potential (PET-OMat) chose its cut and starting positions, from which r²SCAN relaxed it, with its middle held. A reconstruction may have been missed."], "structure": {"cell": {"a": 4.146, "c": 6.99}, "sites": [["Ca", "1a", 0, 0, 0], ["Zn", "2d", "1/3", "2/3", 0.3691], ["As", "2d", "1/3", "2/3", 0.7404]], "relaxed_in": "r²SCAN", "starting_structure": "a measured one from the Crystallography Open Database", "slab": {"atoms": 80, "thickness_A": 20.0, "surface_cell": {"a": 8.29, "b": 10.02, "gamma": 90.0}}}, "values": {"surface_energy_J_per_m2": 0.73, "ionisation_energy_eV": 3.4, "electron_affinity_eV": 2.53, "ionisation_energy_hse06_eV": 3.56, "electron_affinity_hse06_eV": 2.27, "gap_at_face_eV": 0.87, "tensile_surface_stress_averaged_over_directions_N_per_m": 0.2, "outer_atoms_move_out_from_slab_middle_A": {"Ca": -0.19}}, "ground_state": {"method": "r²SCAN", "program": "dft", "energy_above_hull_meV_per_atom": 0, "magnetic_order": "none"}, "notes_on_the_results": {"notes": ["The cut breaks 12.0 Ca–As (3.00 Å) and 4.8 Zn–As (2.51 Å) bonds per nm², besides 2.4 Zn–Zn (3.01 Å) contacts, for the two new faces together.", "Another cut of this face gives 0.67 J/m².", "The remaining notes are on the crystal's structure and ground state.", "At its size, the gap in r²SCAN is typically 20 to 40% too narrow, by our tests, and can be under half the real one."]}, "run_times": {"this_property": ["The learned potential PET-OMat, first guess at the structure, which DFT may not use (5 atoms): 7 s on 4 vCPUs (AMD EPYC).", "The learned potential PET-OMat, screening and relaxations of candidate slabs, 3 runs (at most 128 atoms): from 30 s (1 face) to 2.5 min (12 faces) on 16 vCPUs, summing to 3.7 min.", "r²SCAN relaxation in a fixed cell (10 atoms, 36 k-points, cell with vacuum, 3 steps): 9 s on 4 vCPUs (AMD EPYC).", "r²SCAN relaxation in a fixed cell, 7 runs (cell with vacuum): from 9 s (15 atoms, 36 k-points, 2 steps) to 86 s (80 atoms, 9 k-points, 4 steps) on 16 vCPUs (AMD EPYC), summing to 4.3 min.", "r²SCAN single point, 9 runs: from 6 s (5 atoms, 245 k-points) to 44 s (30 atoms, 8 k-points, cell with vacuum) on 4 vCPUs (AMD EPYC), summing to 2.5 min.", "r²SCAN single point, 7 runs (cell with vacuum): from 17 s (30 atoms, 21 k-points) to 56 s (80 atoms, 12 k-points) on 16 vCPUs (AMD EPYC), summing to 3.7 min.", "r²SCAN single point with band energies, 3 runs: from 7 s (5 atoms, 240 k-points, bands at 1 k-point) to 23 s (15 atoms, 49 k-points, bands at 16 k-points, cell with vacuum) on 4 vCPUs (AMD EPYC), summing to 38 s.", "r²SCAN single point with band energies, 3 runs (cell with vacuum): from 54 s (40 atoms, 21 k-points, bands at 21 k-points) to 2.0 min (80 atoms, 12 k-points, bands at 14 k-points) on 16 vCPUs (AMD EPYC), summing to 4.0 min.", "HSE06 single point with band energies (5 atoms, 196 k-points, bands at 1 k-point): 59 s on 16 vCPUs (Intel Xeon).", "HSE06 single point, 3 runs (cell with vacuum): from 32 s (10 atoms, 16 k-points) to 28 min (30 atoms, 8 k-points) on 16 vCPUs (AMD EPYC), summing to 38 min.", "HSE06 single point (60 atoms, 4 k-points, cell with vacuum): 2.2 h on 32 vCPUs (AMD EPYC).", "Together these used 86 vCPU-hours.", "These runs were for 4 cuts of its faces together."]}}